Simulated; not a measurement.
{"material": "amorphous Si₆₈H₂₀N₁₂ at 2.154 g/cm³", "nominal_atomic_percent": {"H": 20.0, "N": 12.0, "Si": 68.0}, "how_its_cells_were_made": "Learned potentials (NEPs) cooled 6 melts of about 116 atoms (starting temperature 2900 to 3300 K) at 6.3 to 28 K/ps, at the stated density. Of several coolings of each, the amorphous one of lowest energy was annealed by the learned potential PET-MAD. The amorphous ones were 6 from NEP89. VASP, in r²SCAN+rVV10 without spin, then relaxed each glass's atoms at 0 K. Springs hindered gas molecules from forming while it was hot. The density is an input. So fast a quench leaves far more dangling bonds than a real film has, and the composition may really crystallise or unmix.", "cell": "Number 2 of 6. One cell's values scatter about the glass's.", "atoms_in_the_cell": {"H": 22, "N": 14, "Si": 77}, "structure": {"method": "A learned potential's quench, last relaxed in r²SCAN+rVV10 by our DFT code.", "cubic_cell_side_angstrom": 12.244, "positions_angstrom": {"H": [[12.07, 10.53, 4.87], [1.36, 0.5, 4.24], [4.06, 0.99, 10.62], [10.45, 0.57, 1.41], [12.03, 0.18, 0.24], [3.61, 11.3, 3.45], [2.27, 11.69, 5.3], [3.74, 0.48, 1.65], [4.47, 9.69, 10.76], [4.73, 3.16, 0.13], [7.16, 9.35, 1.35], [1.37, 1.74, 6.76], [9.95, 11.46, 0.06], [2.13, 1.55, 0.22], [3.84, 0.99, 4.54], [6.46, 2.95, 2.13], [10.31, 1.33, 11.74], [6.34, 3.52, 10.5], [7.95, 11.8, 0.24], [6.21, 3.22, 7.38], [6.72, 11.23, 2.27], [5.72, 0.39, 0.39]], "N": [[11.87, 10.1, 11.39], [8.94, 9.17, 11.68], [1.63, 9.62, 6.54], [2.09, 8.72, 11.18], [0.32, 8.98, 8.99], [2.04, 11.22, 0.2], [4.49, 7.13, 10.35], [3.18, 9.01, 8.61], [9.73, 8.55, 9.15], [6.86, 8.67, 9.71], [10.87, 9.42, 6.77], [1.71, 9.44, 3.62], [0.03, 7.8, 5.08], [6.77, 7.23, 12.14]], "Si": [[1.65, 8.58, 7.92], [0.42, 8.7, 10.71], [10.44, 5.57, 0.62], [4.46, 9.72, 7.61], [4.7, 1.4, 9.33], [7.01, 6.6, 7.0], [6.25, 7.25, 10.48], [8.64, 6.1, 3.69], [8.87, 2.39, 9.19], [7.66, 10.58, 6.94], [10.95, 4.13, 6.12], [0.9, 8.8, 2.19], [11.59, 6.57, 11.07], [5.51, 5.47, 5.42], [9.53, 7.28, 1.93], [0.96, 4.17, 5.34], [11.18, 6.02, 7.52], [7.76, 4.0, 10.35], [1.3, 5.5, 10.26], [7.76, 2.51, 1.5], [7.66, 5.92, 9.17], [10.73, 0.58, 2.87], [10.34, 10.05, 0.05], [0.57, 11.6, 11.54], [1.19, 6.49, 4.7], [8.55, 7.52, 5.48], [11.74, 4.73, 2.36], [3.55, 6.84, 5.15], [10.67, 0.4, 6.85], [7.11, 0.76, 0.02], [7.4, 10.72, 3.49], [1.27, 3.35, 3.08], [9.18, 2.28, 3.37], [9.84, 10.61, 5.99], [3.81, 6.84, 2.82], [5.93, 3.12, 5.91], [7.92, 1.99, 5.31], [3.57, 8.63, 10.25], [2.06, 11.33, 6.72], [8.36, 4.44, 0.31], [3.86, 3.66, 8.96], [0.86, 1.01, 2.95], [9.54, 2.41, 6.93], [1.58, 3.29, 9.5], [0.65, 1.15, 9.79], [6.48, 5.78, 0.88], [8.43, 9.34, 10.03], [10.84, 7.8, 6.09], [0.76, 9.4, 5.05], [4.55, 8.95, 5.37], [3.43, 9.82, 3.51], [2.84, 4.89, 1.97], [1.09, 6.46, 2.32], [2.34, 0.41, 1.16], [6.85, 12.1, 5.32], [10.09, 4.35, 3.95], [10.63, 1.36, 10.29], [10.3, 11.74, 8.95], [2.19, 4.16, 7.36], [4.44, 4.62, 0.27], [6.36, 6.36, 3.3], [4.3, 8.81, 1.59], [10.82, 9.2, 2.2], [0.61, 0.66, 7.48], [1.26, 6.22, 8.0], [4.83, 1.0, 5.66], [9.91, 6.8, 9.34], [10.99, 9.55, 8.49], [4.12, 12.08, 7.59], [3.68, 5.56, 10.5], [6.7, 8.59, 4.32], [7.94, 8.34, 0.6], [6.5, 8.76, 7.96], [2.33, 9.5, 0.5], [9.78, 10.75, 3.61], [8.06, 11.37, 9.07], [7.04, 1.03, 9.88]]}}, "density": {"method": "It's an input.", "g_per_cm3": 2.15}, "pressure": {"method": "The static pressure at that density, in r²SCAN+rVV10 by our DFT code.", "known_error": "It was within 1.5 GPa of VASP's in 19 films. It depends on the quench, and isn't a prediction of a deposited film's stress.", "gpa": 0.1}, "thermal_conductivity": {"method": "Calculated by the harmonic theory of Allen and Feldman, in r²SCAN+rVV10 without spin, by our plane-wave PAW DFT code. That relaxed the cell's atoms again at its volume, to 0.003 eV/Å, and found its force constants by perturbation theory, at 500 eV and the k-point (¼, ¼, ¼). They were interpolated to 4×4×4 wavevectors, with the long-ranged forces of the Born charges. A mode's diffusivity sums its couplings to the others by the heat flux, and we gave that sum's delta function a Gaussian's standard deviation of 1.2 meV, which is four spacings of the lower half of the modes. The modes have Bose–Einstein statistics, and the structure is frozen at every temperature. Anharmonicity, the long free paths of sound waves, any electrons' heat and a film's interfaces are left out.", "known_error": "It failed its check, and can read far too low. For 17 films of silicon nitride, silicon and carbon at room temperature, it gave a median 0.7 of the measured value, and 0.4 to 1.0 for eight in ten. It told them apart no better than one constant does. Hydrogenated silicon came out at a third of the measured value, and a bulk diamond-like carbon at under a tenth. Three carbon films read 0.8 to 1.5 at room temperature, and 0.4 to 0.9 at 100 K.", "cautions": ["Some of these results are doubtful; see the notes after them."], "at_300_k_w_per_m_k": 0.618, "along_x_y_and_z_at_300_k_w_per_m_k": [0.654, 0.589, 0.612], "by_temperature_w_per_m_k": {"100 K": 0.349, "150 K": 0.469, "200 K": 0.542, "250 K": 0.588, "300 K": 0.618, "400 K": 0.653, "500 K": 0.671, "600 K": 0.682}, "notes_on_the_results": {"cautions": ["In this cell, halving or doubling the Gaussian changes the value at 100 K by 12%."]}}, "dielectric_response": {"method": "Perturbation theory in r²SCAN+rVV10 by our DFT code, on a shifted 2×2×2 mesh, with the ions' part from the harmonic modes at Γ. One soft mode can dominate that part in a cell.", "known_error": "These weren't checked against measurements, and defect levels in a quenched cell's gap can inflate them. In 16 cells the electronic constant was a median 7% above that of a method in VASP, and the static one 11%.", "electronic_dielectric_constant": 10.3, "static_dielectric_constant": 12.6, "mean_born_charges_e": {"H": -0.57, "N": -3.25, "Si": 0.75}}, "run_times": ["r²SCAN+rVV10 relaxation, perturbation theory with a field and Allen–Feldman sums in our DFT code (113 atoms): 1,852 s on 16 vCPUs (AMD EPYC)."]}